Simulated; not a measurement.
{"material": "amorphous Si₅₆B₂₉Al₁₅ oxynitride with 30% N", "family": "silicate glasses and oxynitrides", "design": {"base": "Si", "second": "B", "second_percent": 29, "third": "Al", "third_percent": 15, "fourth": null, "fourth_percent": 0, "nitrogen": 30}, "nominal_atomic_percent": {"Al": 5.89, "B": 11.38, "N": 18.23, "O": 42.53, "Si": 21.98}, "method": "One cell of this glass, which learned potentials quenched from the melt and DFT then relaxed. One cell's values scatter about the glass's. Springs kept the hot anions from pairing. So fast a quench leaves more disorder than a real glass has, and the composition may really crystallise or unmix. VASP then calculated the cells in r²SCAN+rVV10 at one k-point, without spin. A cell counts as relaxed if no force is over 0.15 eV/Å. A learned potential proposes how the ions follow a strain or a field, and directions in which it slides are pinned. That can leave one cell's modulus a fifth too high. The moduli are Voigt's averages, an upper bound. Neighbours are counted within 1.32 times the cation's usual distance to its three nearest anions, and their means are over the cations. The mean bond length averages each kind of bond's median. The formation energy is from the elements' crystals and molecules, whose runs had their own cutoff and k-meshes, with no correction. The electrons' responses are plain r²SCAN's. The spectrum is of independent electrons on a finer mesh, with the empty bands raised by HSE06's shift. Tauc's line is fitted where α is 30,000 to 200,000 per cm, and no gap is given where it ends well below the cells' lowest transitions. The index is at 633 nm, from ε∞ in a finite field, with that spectrum's dispersion.", "check_against_measurements": {"summary": "Against measurements on dense films and bulk glasses of oxides and oxynitrides, this method's mean error, and its root-mean-square error in a change, were: density 1% low and 5% (45 cases); Young's modulus 18% low and 21% (29 cases); index 1% high and 3% (34 cases); dielectric constant κ 3% low and 37% (76 cases); Tauc gap 13% low and 23% (31 cases, and 1 with no value). Over amorphous materials of all sorts, they were 1% high and 2% for 50 bond lengths, and 1% high and 13% for 53 coordination numbers. No formation energy or thermal conductivity was compared.", "properties": {"density": {"bar": "met", "least_change_taken_as_resolved": "12%"}, "Young's modulus": {"bar": "missed, with an error in a change of 21% (23% among films), against a bar of 11% and 64% for predicting no change", "least_change_taken_as_resolved": "26%"}, "refractive index": {"bar": "missed, with an error in a change of 4.1% among films, against a bar of 3.5% and 19% for predicting no change", "least_change_taken_as_resolved": "7%"}, "dielectric constant κ": {"bar": "missed, with an error in a change of 37% (45% among films), against a bar of 15% and 90% for predicting no change", "least_change_taken_as_resolved": "57%"}, "Tauc gap": {"bar": "missed, with an error in a change of 23%, against a bar of 9% and 39% for predicting no change", "least_change_taken_as_resolved": "26%"}, "mean bond length": {"bar": "missed, with an error in a change of 2.7% among films, against a bar of 2% and 22% for predicting no change", "least_change_taken_as_resolved": "4%"}, "mean coordination number": {"bar": "missed, with an error in a change of 13% (15% among films), against a bar of 10% and 69% for predicting no change", "least_change_taken_as_resolved": "17%"}}}, "caution": "Some of these results are doubtful; see the notes after them.", "atoms_in_the_cell": {"Al": 6, "B": 12, "N": 18, "O": 42, "Si": 21}, "density_g_per_cm3": 2.519, "youngs_modulus_gpa": 114.183, "mean_coordination": 3.692, "mean_bond_length_angstrom": 1.62, "formation_energy_ev_per_atom": -2.214, "static_dielectric_constant": 5.353, "refractive_index": 1.667, "tauc_gap_ev": 4.965, "bulk_modulus_gpa": 78.478, "shear_modulus_gpa": 45.401, "electronic_dielectric_constant": 2.728, "hse06_gap_between_levels_at_gamma_ev": 4.343, "failures": [], "structure_from_the_learned_potential": {"cubic_cell_side_angstrom": 10.65, "positions_angstrom": {"Al": [[0.782, 10.458, 5.648], [3.414, 5.531, 9.157], [7.842, 2.98, 7.558], [1.07, 4.288, 4.964], [2.858, 8.788, 1.072], [3.627, 3.09, 6.737]], "B": [[0.734, 0.331, 1.118], [1.32, 6.793, 10.62], [8.056, 3.273, 3.524], [5.957, 6.811, 9.021], [2.752, 8.429, 5.338], [1.386, 4.243, 10.509], [9.971, 7.611, 10.033], [8.304, 9.654, 2.116], [3.053, 2.674, 9.628], [10.007, 5.96, 6.213], [6.286, 3.207, 5.285], [9.941, 7.607, 1.934]], "N": [[5.328, 3.509, 0.276], [3.712, 3.598, 8.636], [0.02, 7.221, 0.487], [7.083, 2.469, 4.284], [2.365, 3.157, 0.113], [10.313, 0.832, 4.623], [2.051, 10.462, 0.92], [1.903, 5.559, 10.315], [2.891, 6.779, 7.898], [2.427, 4.458, 6.153], [8.362, 0.364, 2.686], [9.419, 7.983, 8.919], [3.969, 4.871, 1.75], [4.455, 9.755, 1.147], [4.995, 6.12, 9.889], [8.711, 1.581, 6.772], [1.901, 7.229, 5.313], [3.898, 1.417, 9.805]], "O": [[10.407, 3.394, 5.566], [3.728, 1.329, 7.14], [4.204, 6.079, 4.072], [3.358, 9.581, 8.532], [9.848, 9.584, 6.388], [7.093, 9.131, 1.759], [7.417, 10.468, 5.13], [9.239, 2.791, 3.05], [9.939, 0.017, 8.621], [7.77, 10.308, 10.02], [0.884, 1.205, 6.747], [0.348, 7.686, 2.96], [1.731, 5.348, 3.41], [2.201, 9.634, 5.175], [2.201, 7.94, 10.195], [7.687, 9.6, 7.491], [5.391, 8.247, 3.337], [6.545, 5.922, 1.424], [6.464, 6.11, 7.926], [6.329, 6.689, 5.382], [9.017, 6.557, 2.208], [10.34, 10.573, 0.351], [8.448, 4.412, 0.625], [10.458, 5.751, 4.842], [0.12, 3.872, 10.337], [7.113, 4.134, 6.186], [1.081, 8.828, 7.833], [2.885, 7.362, 2.108], [6.368, 2.593, 8.409], [0.442, 1.224, 2.117], [5.719, 0.225, 3.23], [8.92, 2.003, 10.219], [0.364, 6.008, 7.102], [5.018, 3.131, 5.624], [7.731, 4.558, 3.231], [3.821, 1.85, 1.871], [9.41, 8.918, 1.924], [8.702, 6.158, 6.434], [8.751, 4.013, 8.611], [5.637, 10.586, 8.53], [6.306, 8.114, 9.244], [4.107, 8.27, 5.561]], "Si": [[9.791, 1.231, 3.091], [6.856, 9.594, 8.875], [3.234, 5.952, 2.796], [2.42, 8.282, 8.547], [9.205, 0.436, 9.996], [8.384, 10.585, 6.404], [3.571, 0.552, 0.879], [2.01, 6.062, 6.647], [4.105, 0.354, 8.336], [5.183, 2.841, 9.39], [5.059, 7.347, 4.612], [9.201, 3.604, 10.096], [7.111, 0.767, 3.833], [3.808, 3.3, 1.163], [5.325, 5.236, 0.642], [7.125, 5.823, 6.483], [10.15, 9.182, 8.022], [8.021, 5.385, 1.853], [10.242, 1.866, 6.001], [5.634, 9.504, 2.334], [0.894, 6.735, 4.056]]}}, "structure_relaxed_by_dft": {"cubic_cell_side_angstrom": 10.597, "positions_angstrom": {"Al": [[0.801, 10.437, 5.613], [3.383, 5.469, 9.117], [7.805, 2.969, 7.518], [1.014, 4.256, 4.921], [2.844, 8.727, 1.062], [3.582, 3.063, 6.69]], "B": [[0.754, 0.361, 1.087], [1.295, 6.73, 10.567], [8.022, 3.287, 3.518], [5.898, 6.753, 8.995], [2.747, 8.411, 5.307], [1.376, 4.18, 10.487], [9.903, 7.544, 9.975], [8.29, 9.632, 2.093], [3.028, 2.636, 9.575], [9.952, 5.945, 6.214], [6.24, 3.193, 5.241], [9.91, 7.596, 1.911]], "N": [[5.314, 3.489, 0.283], [3.672, 3.578, 8.587], [10.596, 7.159, 0.488], [7.04, 2.467, 4.242], [2.363, 3.104, 0.134], [10.312, 0.885, 4.581], [2.061, 10.41, 0.919], [1.876, 5.5, 10.266], [2.899, 6.729, 7.856], [2.386, 4.416, 6.103], [8.338, 0.405, 2.64], [9.405, 7.904, 8.835], [3.941, 4.818, 1.77], [4.456, 9.667, 1.11], [4.943, 6.08, 9.865], [8.646, 1.555, 6.737], [1.893, 7.216, 5.292], [3.91, 1.399, 9.755]], "O": [[10.287, 3.424, 5.603], [3.693, 1.306, 7.091], [4.166, 6.041, 4.086], [3.365, 9.52, 8.519], [9.814, 9.539, 6.326], [7.088, 9.08, 1.758], [7.395, 10.4, 5.074], [9.216, 2.832, 3.04], [9.865, 0.016, 8.552], [7.734, 10.226, 9.969], [0.881, 1.226, 6.734], [0.367, 7.683, 2.941], [1.693, 5.318, 3.397], [2.208, 9.619, 5.108], [2.171, 7.889, 10.144], [7.653, 9.491, 7.431], [5.357, 8.18, 3.308], [6.495, 5.926, 1.44], [6.385, 6.042, 7.895], [6.311, 6.669, 5.364], [8.959, 6.576, 2.239], [10.313, 10.55, 0.313], [8.394, 4.426, 0.638], [10.389, 5.749, 4.833], [0.11, 3.788, 10.327], [7.079, 4.113, 6.154], [1.104, 8.805, 7.769], [2.871, 7.311, 2.097], [6.325, 2.582, 8.35], [0.458, 1.282, 2.061], [5.689, 0.21, 3.199], [8.806, 1.998, 10.164], [0.375, 5.985, 7.089], [4.975, 3.123, 5.586], [7.684, 4.578, 3.252], [3.855, 1.798, 1.883], [9.406, 8.919, 1.884], [8.652, 6.147, 6.443], [8.704, 4.013, 8.57], [5.634, 10.521, 8.438], [6.28, 8.048, 9.211], [4.102, 8.243, 5.558]], "Si": [[9.772, 1.273, 3.055], [6.826, 9.514, 8.822], [3.207, 5.906, 2.8], [2.422, 8.226, 8.505], [9.149, 0.441, 9.938], [8.336, 10.509, 6.368], [3.587, 0.523, 0.87], [2.014, 6.023, 6.604], [4.098, 0.342, 8.289], [5.152, 2.831, 9.343], [5.034, 7.31, 4.603], [9.135, 3.595, 10.063], [7.079, 0.771, 3.791], [3.804, 3.249, 1.176], [5.292, 5.206, 0.665], [7.085, 5.791, 6.467], [10.116, 9.128, 7.963], [7.973, 5.402, 1.872], [10.173, 1.875, 5.987], [5.618, 9.432, 2.311], [0.88, 6.729, 4.047]]}}, "notes_on_the_results": {"known_limit": "Over the 6 cells of amorphous Si₅₆B₂₉Al₁₅ oxynitride with 30% N, 9 of the 69 B atoms have only two neighbours. The learned potential's fast quench often leaves such atoms, so boron's coordination here, and the properties that depend on it, needn't be a real glass's."}, "run_times": ["melt and quench on the learned potential PET-MAD-S 1.6 (with VASP's single points, to correct its pressure), 6 runs (99 to 102 atoms): 7,046 to 8,603 s each on 4 vCPUs (AMD EPYC).", "r²SCAN+rVV10 relaxation in VASP, 6 runs (99 to 102 atoms): 215 to 395 s each on 16 vCPUs (AMD EPYC, Intel Xeon).", "r²SCAN response to a field in VASP, 4 runs (99 to 102 atoms): 615 to 1,383 s each on 16 vCPUs (AMD EPYC).", "r²SCAN+rVV10 force constants in VASP, 4 runs (99 to 102 atoms): 295 to 563 s each on 16 vCPUs (AMD EPYC, Intel Xeon).", "r²SCAN+rVV10 elastic constants in VASP, 6 runs (99 to 102 atoms): 548 to 1,250 s each on 16 vCPUs (AMD EPYC, Intel Xeon).", "HSE06 levels in VASP, 4 runs (99 to 102 atoms): 81 to 161 s each on 16 vCPUs (AMD EPYC, Intel Xeon).", "r²SCAN optical spectrum in VASP, 4 runs (99 to 102 atoms): 280 to 546 s each on 16 vCPUs (AMD EPYC, Intel Xeon).", "r²SCAN response to a field in VASP (again, by damped steps, as the Born charges had missed their sum rule) (102 atoms): 1,957 s on 16 vCPUs (AMD EPYC)."]}